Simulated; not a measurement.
{"subject": "Segregation of N to the coincidence interface of Mo(110) with N-terminated wurtzite AlN(000-1)", "series": ["Guests at the coincidence interface of Mo(110) with N-terminated wurtzite AlN(000-1), in which the guest changes", "N at the interfaces of Mo (bcc), in which the other material or the faces that meet changes"], "method": "Plane-wave PAW r²SCAN, at a cutoff of 510 eV, with no spin–orbit coupling, zero-point energy or entropy. The periodic cell has 152 sites and one guest for every 0.84 nm² of the interface, 8.2 Å from its images. Its size is fixed, and its second interface, whose atoms are held, is 13.3 Å away across the Mo. The learned potential PET-MAD proposed forms at the interface from 72 starts. r²SCAN relaxed 6 of those forms, mostly the likeliest to be lowest. The perfect crystal, in a cell of 128 sites, was searched likewise. The starts had the guest both on sites and in holes, and an atom that it replaces goes to the perfect crystal. A guest beside a vacancy wasn't tried, and a large one may lie lower there. Nor was it tried on the sites of the AlN or inside that, where it may lie lower. Relaxations ran to 0.015 eV/Å, looser than the program's default, on 5 k-points with a Gaussian smearing of 0.25 eV. Each energy is a single point on 30 k-points, at a smearing of 0.15 eV, with a search for lower electronic states, extrapolated to no smearing. In those the program solves a few k-points and interpolates to the rest, which isn't its default, and the search's trials take a coarser mesh. The other cells' meshes are about as dense. The other methods are such single points on r²SCAN's lowest structures, scaled to their own volume of Mo: PBEsol (480 eV, lengths × 0.9932) and RPBE (480 eV, lengths × 1.008). Neighbours are an element's atoms up to 1.25 times as far as its nearest. A segregation energy is a form's energy less that of the guest's lowest form in the perfect crystal, so a negative one means that the interface binds it. Whether the guest would dissolve or precipitate isn't tested.", "known_errors": "In our tests on 6 cases at interfaces, twice the area moved the lowest segregation energy by 0.04 eV on average (8% of the mean size, and at most 0.11 eV), and the change in the work of separation by 0.07 eV on average (8% of the mean size, and at most 0.18 eV). Harder searches on other potentials found a form over 0.05 eV lower, in the bulk or at the interface, in none of 20 random cases, and on the faces in 4 of 20. None of those tests had a compound wire or SiO2. ", "lab_check": "Too few measurements could be compared to pass or fail our segregation energies at interfaces. Against the only one, a loosely measured enthalpy at Al's interface with Al₂O₃, r²SCAN bound the guest too weakly, by 57% of the measured size.", "clean_interface": {"method": "r²SCAN", "surface_cells_of_wire_and_partner": [6, 5], "angle_between_their_shortest_lattice_vectors_deg": 19.5, "wire_strain_percent": 0, "partner_principal_strains_percent": [1.4, -0.6], "wire_thickness_A": 13.3, "partner_thickness_A": 10.4, "wire_atoms_in_a_full_layer": 12, "wire_atoms_added_at_the_interface": 0, "wires_outer_layers": [{"atoms": 12, "spacing_from_the_partners_first_layer_A": 2.01}], "pairs_across_the_interface": {"Mo-Al": {"shortest_A": 2.73, "within_3.3_A": {"pairs_per_nm2": 21.4, "mean_A": 2.97}}, "Mo-N": {"shortest_A": 2.14, "within_2.7_A": {"pairs_per_nm2": 21.4, "mean_A": 2.39}}}, "work_of_separation_J_m2": 4.03, "work_of_parting_one_layer_within_the_wire_J_m2": 5.54, "found_by": "learned potentials' searches over translations and the number of the wire's atoms, with the lowest forms relaxed in r²SCAN. The orientation and termination were chosen, and the interface was kept sharp."}, "in_the_perfect_crystal": [{"form": "interstitial", "r²SCAN": {"nearest_site_of_the_clean_cell_A": 1.58, "guest_to_neighbours_A": {"Mo": [1.93, 1.93, 2.19, 2.19, 2.19, 2.19]}, "guest_Voronoi_volume_A3": 9.2, "largest_move_of_the_host_A": 0.35, "guest_Bader_charge_e": -1.54}}, {"form": "in place of Mo", "r²SCAN": {"site_without_the_guest": {"neighbours": "14 Mo at a mean 2.91 Å", "Voronoi_volume_A3": 15.6}, "guest_off_that_site_A": 1.37, "guest_to_neighbours_A": {"Mo": [2.03, 2.12, 2.12, 2.12, 2.12]}, "guest_Voronoi_volume_A3": 12.8, "largest_move_of_the_host_A": 0.25, "guest_Bader_charge_e": -1.41, "above_the_lowest_eV": 1.05}}], "at_the_interface": [{"form": "interstitial, 1.1 Å from the plane", "such_places_per_nm2": 2.37, "r²SCAN": {"nearest_site_of_the_clean_cell_A": 1.65, "guest_to_neighbours_A": {"Mo": [1.99, 2.0, 2.06, 2.1, 2.1], "N": [2.64, 2.94, 3.2]}, "guest_Voronoi_volume_A3": 9.8, "largest_move_of_the_host_A": 0.35, "guest_Bader_charge_e": -1.44, "segregation_energy_eV": -1.62}}, {"form": "in place of Mo, 1.8 Å from the plane", "such_places_per_nm2": 2.37, "r²SCAN": {"site_without_the_guest": {"neighbours": "2 N at a mean 2.47 Å, 9 Mo at a mean 2.85 Å and 1 Al at a mean 2.73 Å", "Voronoi_volume_A3": 14.8}, "guest_off_that_site_A": 1.19, "guest_to_neighbours_A": {"Mo": [2.03, 2.06, 2.08, 2.14, 2.24]}, "guest_Voronoi_volume_A3": 12.4, "largest_move_of_the_host_A": 0.22, "guest_Bader_charge_e": -1.42, "segregation_energy_eV": -1.54}}, {"form": "interstitial, 1.1 Å from the plane", "such_places_per_nm2": 2.37, "r²SCAN": {"nearest_site_of_the_clean_cell_A": 1.43, "guest_to_neighbours_A": {"Mo": [1.98, 1.99, 2.06, 2.1, 2.11], "N": [2.63, 2.95, 3.06]}, "guest_Voronoi_volume_A3": 9.6, "largest_move_of_the_host_A": 0.57, "guest_Bader_charge_e": -1.47, "segregation_energy_eV": -1.44}}, {"form": "in place of Mo, 1.8 Å from the plane", "such_places_per_nm2": 2.37, "r²SCAN": {"site_without_the_guest": {"neighbours": "2 N at a mean 2.50 Å, 10 Mo at a mean 2.88 Å and 2 Al at a mean 3.09 Å", "Voronoi_volume_A3": 14.8}, "guest_off_that_site_A": 1.24, "guest_to_neighbours_A": {"Mo": [2.03, 2.06, 2.12, 2.16, 2.21]}, "guest_Voronoi_volume_A3": 12.6, "largest_move_of_the_host_A": 0.21, "guest_Bader_charge_e": -1.41, "segregation_energy_eV": -1.29}}, {"form": "interstitial, 1.1 Å from the plane", "such_places_per_nm2": 2.37, "r²SCAN": {"nearest_site_of_the_clean_cell_A": 1.45, "guest_to_neighbours_A": {"Mo": [2.03, 2.04, 2.05, 2.07, 2.08], "N": [2.59, 3.05]}, "guest_Voronoi_volume_A3": 9.8, "largest_move_of_the_host_A": 0.68, "guest_Bader_charge_e": -1.44, "segregation_energy_eV": -0.9}}, {"form": "interstitial, 2.0 Å from the plane", "such_places_per_nm2": 2.37, "r²SCAN": {"nearest_site_of_the_clean_cell_A": 1.47, "guest_to_neighbours_A": {"Mo": [1.93, 2.0, 2.11, 2.17, 2.18, 2.22]}, "guest_Voronoi_volume_A3": 9.4, "largest_move_of_the_host_A": 0.47, "guest_Bader_charge_e": -1.53, "segregation_energy_eV": -0.54}}], "lowest_form": {"segregation_energy_eV": {"r²SCAN": -1.62, "PBEsol": -1.42, "RPBE": -1.48}, "agreement": "The methods agree on the sign. In r²SCAN, PBEsol and RPBE the interface binds the guest. They span 0.20 eV, or 12% of the largest."}, "cohesion": {"method": "The cell is parted between its two materials by 13 Å of vacuum, with a dipole correction, and relaxed. The change in the work of separation is the guest's energy on the faces less that in its lowest form at the interface (Rice and Wang's measure), so a positive one strengthens it and a negative one embrittles it. This is ideal brittle parting, with no plasticity, and it matters only as far as the guest gathers there. r²SCAN relaxed 3 of the potential's forms on the faces. The two materials stay joined at the cell's second interface.", "lab_check": "This sort missed its lab check, of the sign of a guest's effect on adhesion. With the guest in the lowest form that counted on either face, r²SCAN (in some cases r²SCAN+rVV10) had the right sign in 12 of 13 cases where it lowers a measured adhesion, and in 6 of 11 where it raises one (3 of 11 before we found values on oxides' faces unsound, and stopped counting them). With the guest kept on the wire's face those were 9 of 13 and 9 of 11. Most of the measurements are loose, and a bare face can be far more reactive than a real one.", "doubts": ["Some of these results are doubtful; see the notes after them."], "with_the_guest_on_the_face_of_the_wire": {"form": "added, 1.1 Å beyond the outermost plane of the face of Mo", "r²SCAN": {"guest_to_neighbours_A": {"Mo": [1.95, 1.96, 2.08]}, "largest_move_of_the_host_A": 0.11, "guest_Bader_charge_e": -1.28, "change_in_work_function_eV": 0.11, "segregation_energy_eV": -2.48}, "change_in_work_of_separation_eV_per_guest": {"r²SCAN": -0.86, "PBEsol": -0.9, "RPBE": -0.96}, "at_this_coverage": {"r²SCAN": {"J_m2": -0.16, "percent_of_the_clean_work": -4.1}}, "agreement": "The methods agree on the sign. In r²SCAN, PBEsol and RPBE it lowers the work of separation of the interface. They span 0.10 eV, or 10% of the largest."}, "with_the_guest_on_the_face_of_the_other_material": {"form": "added, 2.3 Å beyond the outermost plane of the face of AlN", "r²SCAN": {"guest_to_neighbours_A": {"N": [1.09]}, "largest_move_of_the_host_A": 1.34, "guest_Bader_charge_e": 0.15, "change_in_work_function_eV": 0.11, "segregation_energy_eV": -0.67}, "change_in_work_of_separation_eV_per_guest": {"r²SCAN": 0.95, "PBEsol": 0.35, "RPBE": -0.08}, "at_this_coverage": {"r²SCAN": {"J_m2": 0.18, "percent_of_the_clean_work": 4.5}}, "agreement": "The methods disagree on the sign. In RPBE it lowers the work of this parting, which isn't the easiest. In r²SCAN and PBEsol it raises the work of this parting, which isn't the easiest. They span 1.03 eV, or 108% of the largest."}, "notes_on_the_results": {"doubts": ["In r²SCAN, PBEsol and RPBE, on the faces, the cell without the guest is magnetic, and the guest can change its moments."]}}, "structure": {"about": "The lowest form at the interface, relaxed in r²SCAN, in Å, from the guest outwards. The interface is normal to z.", "cell": [[-2.729, 7.718, 0.0], [-10.914, 0.0, 0.0], [-1.044, -0.661, 23.784]], "atoms": "N 0.00 0.00 0.00; Mo 1.19 1.59 0.16; Mo -1.24 -1.55 0.16; Mo 0.01 0.03 -2.05; Mo 1.67 -1.27 0.07; Mo -1.76 1.16 0.02; N -1.39 0.26 2.23; N 1.41 -1.28 2.25; Al -0.39 -1.26 2.77; N 1.36 1.78 2.28; Al -0.46 1.80 2.74; Mo 0.85 -2.58 -2.07; Mo 2.72 0.07 -2.09; Mo -0.90 2.62 -2.09; Mo -2.77 0.04 -2.10; Al 2.31 0.24 2.76; N -1.30 -2.85 2.01; Mo -1.88 -2.54 -2.09; Mo 1.82 2.65 -2.10; Mo 0.05 -3.85 0.11; Mo 3.71 1.22 0.10; Mo -3.81 -1.20 0.15; N -1.34 3.38 2.07; Al -3.16 0.25 2.80; Mo 4.33 -1.30 0.14; Al 2.31 -2.80 2.73; Mo -0.95 -1.25 -4.31; Mo -4.40 1.37 0.15; Mo 0.88 1.34 -4.33; N 4.11 0.22 2.11; Mo 2.63 -3.80 0.14; N -4.05 -1.29 2.26; Mo 1.77 -1.24 -4.32; N -0.41 -1.30 4.65; Mo 3.58 -2.51 -2.10; Mo -1.84 1.32 -4.29; Al 2.30 3.32 2.75; Mo -3.64 2.60 -2.06; N -0.42 1.80 4.64; N -4.12 1.77 2.25; Al -3.13 -2.83 2.73; N 2.33 0.25 4.66; Al -3.15 3.31 2.75; Al -1.33 0.25 5.24; N 4.16 -2.84 2.01; Al 1.41 -1.30 5.23; Mo 4.55 2.61 -2.08; N -3.15 0.25 4.69; Al 1.40 1.80 5.21; N 4.10 3.36 2.08; Mo 3.60 1.33 -4.32; Mo -3.67 -1.24 -4.33; Mo -0.04 3.92 -4.31; Mo 5.43 0.04 -2.10; N 2.34 -2.85 4.63; Al 5.08 -1.29 2.78; Al -1.32 -2.84 5.25; N 2.33 3.35 4.63; N -3.11 -2.85 4.62; Mo 4.51 -1.23 -4.30; Al -1.32 3.34 5.24; Mo 2.70 3.91 -4.31; Mo -4.58 1.33 -4.31; Mo -2.76 3.89 -4.30; N -3.13 3.34 4.63; Mo -0.04 0.05 -6.53; Mo 5.49 -3.72 0.10; Al 4.13 0.25 5.25; Al -4.05 -1.31 5.24; Al -5.91 1.79 2.73; Mo -5.64 3.77 0.12; Al -4.07 1.79 5.22; N 5.04 -1.30 4.65; Mo 0.87 -2.51 -6.53; Mo 2.70 0.05 -6.53; Mo -2.76 0.05 -6.53; Mo 6.30 -2.53 -2.06; Mo -0.95 2.63 -6.54; N -1.32 0.24 7.13; Mo -1.85 -2.52 -6.54; Al 4.13 -2.84 5.26; Mo 1.78 2.63 -6.53; N 1.40 -1.32 7.12; N 1.40 1.79 7.11; N -5.89 1.79 4.63; N -1.33 -2.85 7.14; Al -0.41 -1.30 7.73; Mo 3.60 -2.52 -6.54; Al -0.40 1.79 7.72; Mo -3.67 2.63 -6.53; N -1.33 3.33 7.12; Mo -5.50 3.90 -4.31; Al 2.32 0.23 7.70; N 4.14 0.24 7.13; N -4.06 -1.33 7.13; Al -3.14 0.23 7.69; Mo 4.51 2.64 -6.53; N -4.06 1.79 7.11; Mo 5.42 0.05 -6.54; Al 2.32 -2.86 7.74; Al 2.33 3.32 7.72; N 4.12 -2.85 7.14; Al -3.13 -2.86 7.74; Mo 0.86 1.34 -8.74; Mo -0.95 -1.24 -8.76; Al -3.13 3.33 7.72; Mo 1.79 -1.23 -8.77; Mo -1.85 1.36 -8.74; Al -6.78 3.34 5.23; Al 5.05 -1.30 7.73; Mo 6.33 -2.51 -6.53; Mo 3.60 1.36 -8.74; Mo -3.66 -1.23 -8.77; Mo -0.04 3.93 -8.76; N -0.41 -1.30 9.62; N -0.37 1.78 9.61; Al -5.86 1.79 7.72; N 2.33 0.21 9.57; Mo 4.50 -1.23 -8.76; Mo -4.60 1.34 -8.74; Mo 2.68 3.93 -8.78; Mo -2.78 3.93 -8.78; N -3.13 0.21 9.57; Al -1.34 0.27 10.23; N 2.34 -2.87 9.65; N -6.78 3.33 7.12; N 2.36 3.32 9.60; Al 1.39 -1.33 10.25; Al 1.46 1.75 10.24; N -3.12 -2.87 9.65; N -3.10 3.32 9.60; Al -1.31 -2.86 10.26; Al -1.31 3.30 10.29; Mo -0.01 0.05 -10.92; N 5.05 -1.30 9.62; Al 4.12 0.27 10.23; Mo -5.50 3.93 -8.76; Al -4.07 -1.33 10.25; Al -4.00 1.75 10.24; Mo -2.73 0.13 -10.90; Mo 2.73 0.13 -10.90; Mo 0.86 -2.54 -10.92; Mo -0.99 2.58 -10.94; Mo 1.73 2.65 -10.90; N -5.83 1.78 9.61; Al 4.15 -2.86 10.26; Mo -1.87 -2.46 -11.03; Mo -3.73 2.65 -10.90; Mo 3.59 -2.46 -11.03; Mo 4.47 2.58 -10.94; Mo 5.45 0.05 -10.92; Al -6.76 3.30 10.29; Mo 6.31 -2.54 -10.92"}, "run_times": ["relaxations with the learned potential PET-MAD, which propose the guest's sites, 3 runs (128 to 152 atoms): 62 to 542 s each on 16 vCPUs (AMD EPYC).", "r²SCAN relaxation, 14 runs (128 to 153 atoms): 151 to 679 s each on 8 vCPUs (AMD EPYC, Intel Xeon).", "r²SCAN single point, with a search for lower electronic states, in the DFT code, 7 runs (128 to 153 atoms): 35 to 118 s each on one H200.", "PBEsol stresses of the perfect crystal, for its lattice, in the DFT code (1 atoms): 5 s on 16 vCPUs (AMD EPYC).", "PBEsol single point, with a search for lower electronic states, in the DFT code, 2 runs (128 to 129 atoms): 269 to 284 s each on 16 vCPUs (AMD EPYC).", "RPBE stresses of the perfect crystal, for its lattice, in the DFT code (1 atoms): 4 s on 16 vCPUs (AMD EPYC).", "RPBE single point, with a search for lower electronic states, in the DFT code, 2 runs (128 to 129 atoms): 164 to 181 s each on 16 vCPUs (AMD EPYC).", "r²SCAN single point, with a search for lower electronic states, in the DFT code, 6 runs (152 to 153 atoms): 484 to 839 s each on 16 vCPUs (AMD EPYC).", "PBEsol single point, with a search for lower electronic states, in the DFT code, 5 runs (152 to 153 atoms): 21 to 82 s each on one H200.", "RPBE single point, with a search for lower electronic states, in the DFT code, 5 runs (152 to 153 atoms): 24 to 85 s each on one H200.", "r²SCAN relaxation, 7 runs (152 to 153 atoms): 28 to 66 s each on one H200."]}